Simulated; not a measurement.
{"formula": "Mg2ScSbO6", "space_group": "R3", "property": "band gap", "method": {"name": "HSE06, without phonons or spin–orbit coupling, but for the values that name the coupling", "program": "dft"}, "notes": ["HSE06's band edges were sought on its k-mesh, at points where the ground state's bands lie at or near their edges, and where its own levels pointed to a narrower gap. So a place that symmetry doesn't fix is usually taken from those bands, and is only rough.", "The change that spin–orbit coupling makes to the gap is from HSE06 made self-consistent with it.", "Coordinates of k are in the reciprocal axes of the conventional cell."], "values": {"band_gap_eV": 5.71, "gap_type": "indirect", "valence_top_at": "near k = (0.35, 0.19, 0.35)", "conduction_bottom_at": "Γ", "least_direct_gap_eV": 5.78, "least_direct_gap_at": "Γ", "band_gap_with_spin_orbit_eV": 5.71, "least_direct_gap_with_spin_orbit_eV": 5.77}, "structure": {"cell": {"a": 5.205, "c": 14.033}, "sites": [["Mg", "3a", 0, 0, 0], ["Mg", "3a", 0, 0, 0.4952], ["Sc", "3a", 0, 0, 0.2098], ["Sb", "3a", 0, 0, 0.7025], ["O", "9b", 0.0339, 0.3464, 0.7706], ["O", "9b", 0.041, 0.6709, 0.275]], "relaxed_in": "r²SCAN", "starting_structure": "a calculated one from the Alexandria database"}, "ground_state": {"method": "r²SCAN", "program": "dft", "energy_above_hull_meV_per_atom": 0, "band_gap_eV": 4.64, "band_gap_with_spin_orbit_eV": 4.64, "magnetic_order": "none"}, "notes_on_the_results": {"on_the_method": {"known_error": "In our tests on crystals other than halides to which it gave 4 to 6 eV, HSE06 missed 14 measured band gaps by 0.4 eV on average, nearly always too narrow, and 28 edges of absorption by as much, either way."}}, "run_times": {"this_property": ["HSE06 single point with band energies, 2 runs (10 atoms, bands at 1 k-point): 14 s (50 k-points) and 18 s (4×4×4 k-mesh) on 16 vCPUs (AMD EPYC).", "HSE06+SOC single point with band energies (10 atoms, 50 k-points, bands at 1 k-point): 87 s on 16 vCPUs (AMD EPYC).", "Together these used 32 vCPU-minutes."]}}